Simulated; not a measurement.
{"formula": "C16H8O10V2", "space_group": "I4_122", "property": "magnetic ordering temperature, exchange couplings and magnons", "method": {"name": "r²SCAN+rVV10 fit to collinear orders' energies, with a classical Monte Carlo", "program": "The DFT code and UppASD 6.0.2", "known_error": "On insulators in our tests, it came within a quarter of the measured ordering temperature for 8 of 17, and was mostly too high."}, "notes": ["These values belong to the calculated collinear order, which may well not be the real one, and another order would have others.", "The couplings are from the energies of collinear orders, with the relaxed crystal held. 9 runs were made, in cells of up to 144 atoms. The k-meshes have 4 to 8 points.", "The Curie–Weiss temperature is much rougher than an ordering temperature, and can have the wrong sign where couplings compete.", "A coupling's neighbours are the number of such pairs that an atom of its first site has, on average.", "With the same couplings, quantum spins S would have mean-field and Curie–Weiss temperatures (S + 1)/S times as large as these classical ones.", "The remaining notes are on the crystal's structure and ground state.", "Without a U, the gap in r²SCAN+rVV10 of a compound with moments on an open d shell can be several times too narrow.", "r²SCAN+rVV10 can choose the wrong magnetic order, or give one to a crystal that really has none."], "caution": "Some of these results are doubtful; see the notes after them.", "values": {"neel_temperature_K": null, "mean_field_temperature_K": 107, "curie_weiss_temperature_K": -107, "model_keeps_the_order": true, "magnon_bandwidth_meV": 28, "fastest_magnon_speed_km_per_s": 13, "mean_spins_with_what_they_induce_μB": {"V": 2.0}, "chief_couplings": [{"pair": "V–V", "distance_Å": 3.53, "neighbours": 2, "spins": "opposed", "J_meV": -13.9}]}, "structure": {"cell": {"a": 15.106, "c": 12.076}, "sites": [["V", "8e", 0.1896, 0.8104, 0], ["H", "8c", 0, 0, 0.1165], ["H", "8f", 0.6874, 0.25, 0.125], ["H", "16g", 0.0664, 0.6258, 0.8276], ["C", "8c", 0, 0, 0.2061], ["C", "8c", 0, 0, 0.439], ["C", "16g", 0.0382, 0.5695, 0.8703], ["C", "16g", 0.0403, 0.5684, 0.9856], ["C", "16g", 0.0886, 0.64, 0.0449], ["O", "8f", 0.7512, 0.25, 0.125], ["O", "16g", 0.103, 0.7108, -0.0078], ["O", "16g", 0.1138, 0.6234, 0.1423]], "relaxed_in": "r²SCAN+rVV10", "starting_structure": "a measured one from the Crystallography Open Database"}, "ground_state": {"method": "r²SCAN+rVV10", "program": "dft", "energy_above_hull_meV_per_atom": 175, "magnetic_order": "antiferromagnetic"}, "notes_on_the_results": {"notes": ["They are fitted to E = −Σ J e·e over pairs of unit vectors, so a positive J favours parallel spins. There are 3 couplings, out to 8.1 Å, which take in those of longer bonds. Of the couplings, 2 are too small to tell from none, and taken as none. The fit misses the energies by 0.18 meV per spin, where those energies span 28 meV per spin.", "All of one atom's couplings add up to: V +27.8 meV. In such a sum each counts as positive where it favours this order. In the model, parallel spins lie 28 meV per spin above this order, with the structure held.", "In the model this order is stable against every small turn, so no spiral, canting or other order lies lower.", "In a classical Monte Carlo (UppASD) it orders at 3.5 K, against 107 K in mean field. Its couplings of over a twentieth of the strongest join the spins only into chains. The Monte Carlo's figure then rests on what little holds the order together, and on the shape of the sample that was simulated, so it isn't given as a value. Whether and where the real crystal orders would also depend on quantum fluctuations and on the anisotropy, which is left out.", "The magnons are from linear spin-wave theory without anisotropy. The long waves' speed in the slowest direction couldn't be settled."]}, "run_times": {"this_property": ["r²SCAN+rVV10 single point, 9 runs (spin-polarised): from 23 s (72 atoms, 2×2×2 k-mesh) to 65 s (144 atoms, 4 k-points) on 16 vCPUs (AMD EPYC), summing to 6.4 min.", "UppASD, classical Heisenberg Monte Carlo temperature scan with the model's ground state and spin waves (4 spins and 4 couplings per cell, supercells of some thousands of spins): 40 s on 16 vCPUs (AMD EPYC).", "Together these used 1.9 vCPU-hours."]}}